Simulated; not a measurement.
{"formula": "Li5SbO5", "space_group": "C2/m", "property": "Seebeck coefficient against doping and temperature", "of": {"carriers": "electrons"}, "method": {"name": "Boltzmann equation at a constant relaxation time, on r²SCAN's bands with spin–orbit coupling", "program": "The DFT code and BoltzTraP2 26.3.1", "known_error": "In our only tests with gaps over 1 eV in r²SCAN, on three oxides and TiCoSb, whose gaps reach 2.2 eV, it fell short of all 14 measured coefficients, typically by a third."}, "notes": ["BoltzTraP2 interpolated the bands from 405 k-points that symmetry leaves distinct, and misses further points near the edges by about 1 meV.", "Each mass is that of one parabolic band with as many electrons and the same conductivity or Seebeck coefficient.", "The values without an axis are for grains of all orientations side by side. In so low a symmetry the axes are the conductivity's principal ones, which are found anew at each doping and temperature.", "While one sign of carrier conducts, the coefficient depends on how the relaxation time changes with energy, and not on its length. The second set of values has scattering in proportion to the density of states, which in doped crystals missed measurements by more, nearly always falling short, and sometimes had the wrong sign.", "The highest power factor is sought among the dopings of 10¹⁷ to 10²¹ per cm³ that give the coefficient the carriers' own sign, and leave the Fermi level within 0.5 eV of the gap.", "Doping only moves the Fermi level in the static crystal's bands, which is crude at 10²¹ per cm³. Phonon drag and polarons are left out, and whether the crystal can be so doped or so heated isn't calculated.", "The remaining notes are on the crystal's structure and ground state.", "The gap in r²SCAN is typically 20 to 30% too narrow, by our tests."], "caution": "Some of these results are doubtful; see the notes after them.", "values": {"net_doping_per_cm3": [1e+18, 1e+19, 1e+20, 1e+21], "seebeck_coefficient_microvolt_per_K": {"300 K": [-418, -227, -76, null], "600 K": [-510, -314, -137, null], "900 K": [-564, -367, -181, null]}, "seebeck_coefficient_with_scattering_by_density_of_states_microvolt_per_K": {"300 K": [-367, -181, -48, null], "600 K": [-458, -264, -95, null], "900 K": [-510, -314, -132, null]}, "seebeck_coefficient_by_axis_microvolt_per_K": {"best conducting": {"300 K": [-419, -228, -78, null], "600 K": [-512, -316, -139, null], "900 K": [-568, -371, -185, null]}, "second": {"300 K": [-418, -226, -76, null], "600 K": [-509, -313, -136, null], "900 K": [-563, -366, -180, null]}, "third": {"300 K": [-417, -225, -75, null], "600 K": [-507, -311, -133, null], "900 K": [-559, -362, -176, null]}}, "conductivity_over_relaxation_time_1e18_per_ohm_m_s": {"300 K": [0.05, 0.5, 4.7, null], "600 K": [0.048, 0.48, 4.6, null], "900 K": [0.046, 0.46, 4.4, null]}, "conductivity_over_relaxation_time_by_axis_1e18_per_ohm_m_s": {"best conducting": {"300 K": [0.056, 0.56, 5.4, null], "600 K": [0.055, 0.55, 5.3, null], "900 K": [0.053, 0.53, 5.2, null]}, "second": {"300 K": [0.054, 0.54, 5.1, null], "600 K": [0.052, 0.52, 5.0, null], "900 K": [0.05, 0.49, 4.8, null]}, "third": {"300 K": [0.039, 0.39, 3.6, null], "600 K": [0.037, 0.37, 3.5, null], "900 K": [0.035, 0.35, 3.3, null]}}, "fermi_level_above_the_conduction_band_bottom_eV": {"300 K": [-0.06, 0.01, 0.13, null], "600 K": [-0.18, -0.05, 0.11, null], "900 K": [-0.31, -0.13, 0.08, null]}, "conductivity_mass_in_electron_masses": {"300 K": [0.57, 0.57, 0.6, null], "600 K": [0.59, 0.59, 0.62, null], "900 K": [0.62, 0.62, 0.64, null]}, "seebeck_mass_in_electron_masses": {"300 K": [0.56, 0.56, 0.57, null], "600 K": [0.57, 0.57, 0.58, null], "900 K": [0.58, 0.58, 0.58, null]}, "highest_power_factor_over_relaxation_time_1e10_W_per_m_K2_s": {"300 K": 3.1, "600 K": 8.6, "900 K": 15}, "doping_at_that_power_factor_per_cm3": {"300 K": 4e+19, "600 K": 1e+20, "900 K": 2e+20}, "seebeck_coefficient_at_that_power_factor_microvolt_per_K": {"300 K": -129, "600 K": -134, "900 K": -136}, "gap_of_these_bands_eV": 3.91}, "structure": {"cell": {"a": 9.676, "b": 4.006, "c": 5.794, "beta": 108.88}, "sites": [["Li", "2a", 0, 0, 0], ["Li", "4i", 0.2867, 0, 0.1555], ["Li", "4i", 0.3108, 0, 0.6401], ["Sb", "2c", 0, 0, 0.5], ["O", "2d", 0, 0.5, 0.5], ["O", "4i", 0.1446, 0, 0.3264], ["O", "4i", 0.1571, 0, 0.8174]], "relaxed_in": "r²SCAN", "starting_structure": "a measured one from the Crystallography Open Database"}, "ground_state": {"method": "r²SCAN", "program": "dft", "energy_above_hull_meV_per_atom": 0, "magnetic_order": "none"}, "notes_on_the_results": {"notes": ["The bands have a gap of 3.91 eV, against a gap of 3.91 eV without spin–orbit coupling.", "Within 0.3 eV of their bottom, the conduction bands have minima at Γ (one valley).", "A null Seebeck coefficient at one doping is where the Fermi level would lie over 0.5 eV beyond the gap, which wasn't calculated."]}, "run_times": {"this_property": ["r²SCAN+SOC single point with band energies, 3 runs (11 atoms, 100 k-points): from 10 s (bands at 35 k-points) to 38 s (bands at 301 k-points) on 16 vCPUs (Intel Xeon), summing to 66 s.", "BoltzTraP2, band interpolation and Boltzmann transport (11 atoms, 8 bands, 405 irreducible k-points): 9 s on 4 vCPUs (AMD EPYC).", "BoltzTraP2, band interpolation and search for valleys (11 atoms, 8 bands, 405 irreducible k-points): 6 s on 4 vCPUs (AMD EPYC).", "Together these used 19 vCPU-minutes."]}}